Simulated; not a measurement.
{"formula": "Sr8As5Cl", "space_group": "I-4", "property": "effective masses", "method": {"name": "r²SCAN+rVV10 without spin–orbit coupling or phonons, as the bare bands' conductivity masses, averaged over each edge's carriers at 300 K", "program": "The DFT code and BoltzTraP2 26.3.1", "known_error": "In our tests against HSE06 with spin–orbit coupling, r²SCAN's mean masses were 8% off for the electrons of 12 semiconductors and 13% off for the holes of nine, which were mostly too light."}, "notes": ["A carrier's mass is the harmonic mean over directions.", "The distance to the next band is the least at one k-point, among the states within 0.1 eV of the edge.", "Spin–orbit coupling splits a degenerate valence top, and can make the holes' density-of-states mass lighter.", "The remaining notes are on the crystal's structure and ground state.", "The gap in r²SCAN+rVV10 is typically 20 to 30% too narrow, by our tests."], "structure": {"cell": {"a": 9.406, "c": 9.428}, "sites": [["Sr", "8g", 0.0702, 0.1744, 0.3055], ["Sr", "8g", 0.0713, 0.3116, 0.9307], ["As", "2a", 0, 0, 0], ["As", "8g", 0.1319, 0.2488, 0.6189], ["Cl", "2c", 0, 0.5, 0.25]], "relaxed_in": "r²SCAN+rVV10", "starting_structure": "a calculated one from the Alexandria database"}, "values": {"electron_mass_mₑ": 0.33, "electron_masses_by_direction_mₑ": {"in the ab plane": 0.58, "along c": 0.18}, "electron_density_of_states_mass_mₑ": 0.34, "effective_density_of_conduction_states_at_300_K_per_cm3": 5e+18, "conduction_bottom_at": "Γ", "distance_to_the_next_conduction_band_eV": 0.3, "hole_mass_mₑ": 0.84, "hole_masses_by_direction_mₑ": {"in the ab plane": 0.75, "along c": 1.1}, "hole_density_of_states_mass_mₑ": 1.4, "effective_density_of_valence_states_at_300_K_per_cm3": 4e+19, "valence_top_at": "Γ", "distance_to_the_next_valence_band_eV": 0.0}, "ground_state": {"method": "r²SCAN+rVV10", "program": "dft", "energy_above_hull_meV_per_atom": 0, "magnetic_order": "none"}, "notes_on_the_results": {"notes": ["Two bands meet at the valence top, to within 5 meV."]}, "run_times": {"this_property": ["r²SCAN+rVV10 single point with band energies, 6 runs (14 atoms, 3×3×3 k-mesh): from 10 s (bands at 21 k-points) to 88 s (bands at 320 k-points) on 16 vCPUs, summing to 4.7 min.", "BoltzTraP2, band interpolation and Boltzmann transport (14 atoms, 5 bands, 455 irreducible k-points): 13 s on 4 vCPUs (Intel Xeon).", "Together these used 75 vCPU-minutes."]}}